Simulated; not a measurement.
{"material": "amorphous SiO₂/largely crystalline HfO₂ with an oxide layer of 75% Ge and 25% Mg", "family": "dipole layers between amorphous silica and largely crystalline hafnia", "design": {"dopant": "Mg", "codopant": "Ge", "share": 75}, "added_cations_1e14_per_cm2": {"Ge": 5.44, "Mg": 1.81}, "method": "Learned potentials made this structure. NEP89 quenched the two films, and PET-MAD relaxed them, and then, with every mass set to 25 u, melted the middle of the stack at 5000 K, held it at 3200 K for 4.5 ps, cooled it to 1400 K in 9 ps and then to 100 K, and relaxed it. r²SCAN at 500 eV (PAW, Γ point, dipole correction) then relaxed it for up to 12 steps, towards 0.12 eV/Å. Atoms tagged 0 stayed where the potentials put them, and those tagged 2 moved as one body. The undoped stacks' and crystalline oxides' values were calculated beforehand in the DFT code, with the same PAW files. A threshold shift is the vacuum step of a blank, which is the same stack with a layer of HfO₂, less this stack's.", "check_against_measurements": "This method missed its check: for six elements, differences between mean shifts were 0.32 V off, where 0.25 was allowed and predicting no change gives 0.44. That supports a large change's direction, and not its size. The other quantities are unchecked. No measured shift was compared for Ge.", "limits": "There is no silicon channel, gate metal or fixed charge, and the layer was put at the interface by hand. The potentials have no explicit long-range electrostatics. PET-MAD's energies favour large dipoles more than r²SCAN's do, so it probably exaggerates differences between layers. The slab's free faces can set its gap. The melt's height is fixed by an assumed volume for each oxide, which the added thickness mostly repeats.", "note": "This is one small glass. Its step scatters from glass to glass by 0.6 to 1.2 V, depending on the layer, so only the mean of many is a prediction. A state's shares are as the DFT code divides it among the atoms, and another division would give other shares.", "zero_of_the_shifts": "The blank only adds HfO₂ to HfO₂, which should shift nothing, yet its vacuum step lies 0.26 ± 0.05 V from that of the stack with no layer, for an unknown cause. So the zero of these shifts is unsure by about that much, and those from the blank were mostly more negative than the measured ones. This layer's mean shift is negative from the blank and positive from the stack with no layer, so the calculation doesn't show which way it moves a threshold.", "threshold_shift_of_all_cells_V": {"mean": -0.193, "standard_error": 0.07, "cells": 127, "mean_from_the_stack_with_no_layer": 0.063}, "r2SCAN": {"vacuum_step_hafnia_less_silica_eV": -1.326, "slab_gap_eV": 4.139, "highest_filled_state_shares": {"O": 0.95, "Si": 0.0, "Hf": 0.04, "Ge": 0.0, "Mg": 0.0}, "lowest_empty_state_shares": {"O": 0.6, "Si": 0.07, "Hf": 0.04, "Ge": 0.29, "Mg": 0.01}, "threshold_shift_V": -0.354, "largest_force_left_eV_per_angstrom": 0.092, "dopants": {"Ge": {"effective_coordination_number": 3.96, "oxygen_bond_angstrom": 1.746, "share_of_its_oxygens_on_Si": 0.48, "share_of_its_oxygens_on_Hf": 0.43}, "Mg": {"effective_coordination_number": 4.4, "oxygen_bond_angstrom": 2.013, "share_of_its_oxygens_on_Si": 0.11, "share_of_its_oxygens_on_Hf": 0.89}}, "Si_O_Si_bridges": 42, "oxygens_on_one_Si": 12, "O_O_bonds": 0}, "structure_from_the_learned_potentials": {"cell_angstrom": [10.5, 10.5, 29.0], "elements": "O O Si O O Si O Si Si O O O Si O O O O O O O O O O Si O O O O O Si Si O Si Si O O O O Si O O O O Si Si O Si Si Si O O Si Si O Si O O O Si O O O Si O Si O O Si O O O Si O O Hf O O O Hf O Hf O O O O O O Hf O O Hf O O O O O Hf O Hf O Hf O Hf O Hf Hf O Hf Hf Hf O Hf O O Hf O O Hf O Hf O Hf O O O O O O O O Hf Hf O Hf O O O O Hf O Hf O O O Ge Ge O O Mg O O Ge O O O O O O Ge O Mg Ge Ge O O O", "tags": "1011100100000111101111000110011001011110001000101000001011010010000110101212212112111221121111211222112222122221212121221122122111121112222112121111111111111111111111", "positions_angstrom": [[6.772, 7.088, 11.242], [4.267, 9.809, 8.82], [1.068, 0.894, 11.485], [9.986, 3.088, 13.678], [1.837, 3.983, 9.363], [1.011, 0.326, 6.773], [6.202, 9.382, 6.899], [9.513, 9.408, 12.455], [4.406, 6.244, 7.241], [1.91, 1.123, 5.671], [3.037, 5.492, 7.632], [6.726, 3.792, 5.212], [10.164, 8.204, 6.66], [1.155, 6.482, 9.969], [6.77, 1.711, 11.11], [3.262, 9.785, 13.569], [8.59, 3.672, 11.462], [7.624, 4.59, 7.63], [3.066, 9.086, 10.842], [2.948, 4.482, 13.797], [10.398, 1.966, 11.264], [2.11, 0.824, 10.244], [8.337, 10.475, 7.89], [10.288, 6.881, 9.201], [7.386, 8.302, 8.938], [1.827, 1.486, 12.763], [8.285, 9.255, 11.379], [5.408, 3.419, 7.493], [9.9, 5.67, 8.195], [4.041, 9.317, 12.14], [6.098, 6.986, 12.698], [10.489, 1.35, 7.478], [3.357, 1.663, 6.198], [1.659, 5.053, 10.564], [8.288, 2.269, 6.558], [3.085, 5.277, 11.283], [7.204, 7.096, 13.926], [5.045, 0.007, 11.73], [7.867, 7.972, 10.447], [9.252, 4.658, 5.708], [2.946, 2.609, 7.479], [0.332, 9.541, 6.047], [8.858, 7.673, 15.917], [2.288, 4.052, 7.807], [7.985, 3.82, 6.24], [8.599, 2.178, 9.194], [7.705, 2.819, 10.415], [4.647, 9.438, 7.279], [2.788, 10.087, 9.442], [0.233, 6.815, 6.025], [1.908, 10.267, 7.997], [6.268, 4.406, 8.483], [8.918, 1.454, 7.796], [4.84, 5.424, 5.876], [10.005, 4.13, 14.941], [10.433, 8.205, 8.274], [5.149, 5.692, 12.862], [6.577, 3.889, 9.933], [7.622, 9.087, 7.553], [9.175, 7.046, 10.335], [4.16, 0.255, 6.426], [5.475, 5.844, 8.45], [10.051, 3.333, 12.069], [4.175, 7.852, 7.032], [10.364, 5.351, 6.663], [8.543, 8.26, 6.5], [1.026, 4.237, 6.806], [3.494, 5.64, 12.804], [2.585, 9.152, 16.448], [4.233, 2.712, 5.282], [6.582, 9.903, 15.249], [5.255, 3.833, 5.897], [8.127, 3.944, 19.484], [6.656, 0.697, 23.728], [6.806, 2.337, 19.71], [6.659, 4.196, 23.738], [1.404, 0.695, 23.729], [10.374, 2.472, 18.147], [2.7, 9.437, 23.36], [9.147, 10.386, 13.692], [9.541, 4.366, 18.044], [9.426, 2.445, 21.969], [5.649, 0.681, 20.249], [3.189, 5.712, 18.679], [5.184, 9.491, 18.242], [9.097, 7.697, 23.781], [6.704, 5.943, 21.776], [6.262, 0.427, 17.129], [7.052, 1.675, 13.724], [6.7, 9.447, 21.771], [1.492, 6.152, 19.587], [7.743, 0.684, 18.909], [5.598, 5.854, 18.118], [8.014, 7.707, 19.834], [6.705, 2.453, 21.774], [3.067, 3.038, 19.189], [4.432, 4.045, 18.24], [1.452, 5.941, 21.776], [2.702, 2.441, 23.362], [6.656, 7.698, 23.73], [4.342, 7.502, 18.234], [0.937, 4.112, 15.72], [7.952, 9.443, 23.355], [4.172, 9.439, 21.969], [0.038, 0.695, 22.255], [7.953, 2.443, 23.359], [0.203, 7.737, 20.094], [7.953, 5.944, 23.361], [2.701, 5.938, 23.364], [0.038, 7.694, 22.255], [3.846, 7.691, 23.786], [3.361, 7.977, 15.044], [3.85, 4.189, 23.788], [5.854, 2.426, 17.953], [5.287, 7.691, 22.259], [2.632, 8.068, 19.23], [4.175, 5.941, 21.976], [6.687, 9.353, 19.642], [1.404, 7.69, 23.731], [0.041, 4.194, 22.259], [7.516, 8.955, 17.685], [1.222, 9.484, 19.519], [9.097, 0.691, 23.78], [9.424, 9.445, 21.963], [5.596, 4.147, 20.11], [3.845, 0.686, 23.782], [1.455, 2.451, 21.775], [5.451, 7.616, 20.031], [0.495, 4.292, 19.987], [8.186, 5.948, 17.998], [6.95, 5.836, 19.602], [5.292, 4.193, 22.263], [4.485, 0.765, 16.355], [1.301, 2.391, 19.566], [0.347, 9.953, 11.715], [4.177, 2.443, 21.975], [1.451, 9.442, 21.772], [9.1, 4.192, 23.782], [5.286, 0.691, 22.256], [0.2, 6.101, 18.05], [9.174, 7.743, 18.129], [1.408, 4.194, 23.737], [2.478, 6.454, 15.903], [9.425, 5.944, 21.972], [2.538, 4.759, 15.481], [3.019, 1.079, 13.928], [9.844, 7.967, 13.114], [9.729, 5.518, 14.126], [6.858, 8.069, 15.934], [4.947, 7.641, 16.164], [8.205, 1.06, 16.295], [2.868, 0.347, 16.797], [2.119, 1.21, 15.418], [2.887, 7.052, 13.285], [0.601, 4.485, 11.649], [8.98, 3.962, 16.158], [4.445, 1.984, 13.459], [3.716, 3.932, 16.413], [5.821, 1.355, 12.528], [10.319, 9.464, 18.093], [9.438, 0.747, 17.838], [7.864, 0.482, 14.69], [9.001, 7.047, 14.319], [0.317, 0.694, 20.205], [5.082, 8.253, 12.84], [2.156, 0.572, 18.388]]}, "structure_after_r2SCAN": {"cell_angstrom": [10.5, 10.5, 29.0], "elements": "O O Si O O Si O Si Si O O O Si O O O O O O O O O O Si O O O O O Si Si O Si Si O O O O Si O O O O Si Si O Si Si Si O O Si Si O Si O O O Si O O O Si O Si O O Si O O O Si O O Hf O O O Hf O Hf O O O O O O Hf O O Hf O O O O O Hf O Hf O Hf O Hf O Hf Hf O Hf Hf Hf O Hf O O Hf O O Hf O Hf O Hf O O O O O O O O Hf Hf O Hf O O O O Hf O Hf O O O Ge Ge O O Mg O O Ge O O O O O O Ge O Mg Ge Ge O O O", "tags": "1011100100000111101111000110011001011110001000101000001011010010000110101212212112111221121111211222112222122221212121221122122111121112222112121111111111111111111111", "positions_angstrom": [[6.729, 7.072, 11.168], [4.267, 9.809, 8.82], [1.088, 0.883, 11.426], [10.007, 2.966, 13.575], [1.787, 3.955, 9.333], [1.011, 0.326, 6.773], [6.202, 9.382, 6.899], [9.566, 9.356, 12.384], [4.406, 6.244, 7.241], [1.91, 1.123, 5.671], [3.037, 5.492, 7.632], [6.726, 3.792, 5.212], [10.164, 8.204, 6.66], [1.16, 6.482, 9.949], [6.705, 1.66, 10.988], [3.226, 9.744, 13.466], [8.562, 3.607, 11.454], [7.624, 4.59, 7.63], [3.025, 9.012, 10.776], [2.902, 4.41, 13.653], [10.437, 1.954, 11.142], [2.187, 0.82, 10.238], [8.337, 10.475, 7.89], [10.288, 6.881, 9.201], [7.386, 8.302, 8.938], [1.808, 1.472, 12.72], [8.286, 9.227, 11.366], [5.408, 3.419, 7.493], [9.9, 5.67, 8.195], [4.009, 9.238, 12.069], [6.068, 6.923, 12.621], [10.489, 1.35, 7.478], [3.357, 1.663, 6.198], [1.636, 5.035, 10.52], [8.288, 2.269, 6.558], [3.098, 5.212, 11.168], [7.212, 6.997, 13.805], [5.038, -0.1, 11.635], [7.859, 7.952, 10.433], [9.252, 4.658, 5.708], [2.946, 2.609, 7.479], [0.332, 9.541, 6.047], [8.873, 7.531, 15.773], [2.288, 4.052, 7.807], [7.985, 3.82, 6.24], [8.599, 2.178, 9.194], [7.67, 2.793, 10.39], [4.647, 9.438, 7.279], [2.787, 10.061, 9.426], [0.233, 6.815, 6.025], [1.908, 10.267, 7.997], [6.268, 4.406, 8.483], [8.918, 1.454, 7.796], [4.84, 5.424, 5.876], [9.986, 4.017, 14.815], [10.433, 8.205, 8.274], [5.125, 5.628, 12.781], [6.564, 3.896, 9.934], [7.622, 9.087, 7.553], [9.167, 7.025, 10.326], [4.16, 0.255, 6.426], [5.475, 5.844, 8.45], [10.054, 3.283, 11.984], [4.175, 7.852, 7.032], [10.364, 5.351, 6.663], [8.543, 8.26, 6.5], [1.026, 4.237, 6.806], [3.473, 5.574, 12.69], [2.429, 9.037, 16.227], [4.233, 2.712, 5.282], [6.607, 9.744, 15.037], [5.255, 3.833, 5.897], [8.084, 3.73, 19.272], [6.632, 0.495, 23.517], [6.755, 2.132, 19.502], [6.635, 3.995, 23.527], [1.38, 0.493, 23.517], [10.358, 2.276, 17.942], [2.676, 9.236, 23.148], [9.245, 10.325, 13.637], [9.532, 4.177, 17.878], [9.402, 2.243, 21.758], [5.599, 0.487, 20.042], [3.194, 5.513, 18.523], [5.136, 9.322, 18.061], [9.073, 7.495, 23.569], [6.68, 5.742, 21.565], [6.202, 0.236, 16.927], [7.076, 1.541, 13.571], [6.676, 9.245, 21.56], [1.472, 5.965, 19.378], [7.707, 0.484, 18.739], [5.59, 5.666, 17.887], [7.98, 7.517, 19.649], [6.681, 2.252, 21.563], [3.028, 2.836, 18.941], [4.411, 3.854, 18.034], [1.428, 5.739, 21.565], [2.678, 2.239, 23.151], [6.632, 7.496, 23.518], [4.32, 7.301, 18.046], [0.904, 4.049, 15.613], [7.928, 9.242, 23.144], [4.148, 9.238, 21.758], [0.014, 0.493, 22.044], [7.929, 2.241, 23.148], [0.173, 7.541, 19.886], [7.929, 5.742, 23.15], [2.677, 5.737, 23.153], [0.014, 7.492, 22.044], [3.822, 7.489, 23.575], [3.33, 7.896, 14.891], [3.826, 3.987, 23.577], [5.789, 2.202, 17.74], [5.262, 7.489, 22.047], [2.584, 7.861, 18.991], [4.151, 5.74, 21.764], [6.653, 9.169, 19.438], [1.38, 7.489, 23.52], [0.017, 3.992, 22.048], [7.471, 8.759, 17.507], [1.191, 9.288, 19.319], [9.073, 0.49, 23.568], [9.4, 9.243, 21.752], [5.559, 3.949, 19.894], [3.821, 0.484, 23.571], [1.431, 2.249, 21.564], [5.418, 7.414, 19.825], [0.465, 4.098, 19.771], [8.181, 5.758, 17.826], [6.918, 5.642, 19.392], [5.268, 3.992, 22.051], [4.438, 0.484, 16.071], [1.273, 2.19, 19.365], [0.367, 9.93, 11.614], [4.153, 2.242, 21.764], [1.427, 9.24, 21.561], [9.076, 3.99, 23.571], [5.262, 0.49, 22.045], [0.194, 5.914, 17.848], [9.16, 7.552, 17.963], [1.384, 3.992, 23.526], [2.517, 6.343, 15.785], [9.401, 5.742, 21.761], [2.514, 4.656, 15.342], [3.022, 1.038, 13.858], [9.881, 7.892, 13.008], [9.708, 5.396, 13.981], [6.851, 7.908, 15.762], [4.92, 7.56, 15.993], [8.16, 0.912, 16.171], [2.81, 0.196, 16.622], [2.09, 1.188, 15.33], [2.842, 6.987, 13.136], [0.568, 4.479, 11.597], [8.937, 3.802, 15.997], [4.443, 1.923, 13.335], [3.689, 3.766, 16.212], [5.801, 1.262, 12.418], [10.285, 9.278, 17.908], [9.406, 0.558, 17.677], [7.88, 0.363, 14.553], [9.016, 6.938, 14.17], [0.273, 0.494, 19.993], [5.043, 8.181, 12.81], [2.148, 0.385, 18.233]]}, "run_times": ["melt and quench of 2 cells with the learned potential PET-MAD, 64 runs (166 atoms): 1,960 to 6,501 s each on 4 vCPUs (AMD EPYC, Intel Xeon).", "r²SCAN relaxation, 128 runs (166 atoms): 92 to 930 s each on 16 vCPUs (AMD EPYC, Intel Xeon).", "HSE06 single point, 4 runs (166 atoms): 463 to 975 s each on 16 vCPUs (AMD EPYC, Intel Xeon)."]}